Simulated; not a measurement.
{"formula": "La5InGa2", "space_group": "I4/mcm", "property": "plasma frequency and Fermi velocity", "method": {"name": "r²SCAN", "program": "The DFT code and BoltzTraP2 26.3.1", "known_error": "In our tests on 28 metals, its plasma frequencies missed the measured ones by 13% in the median and were mostly too high, most of all in the magnets Fe and FeSn, at 1.7 and 2.6 times the measured."}, "notes": ["BoltzTraP2 interpolated the bands from 728 irreducible k-points. The sums over the Fermi surface are at 300 K, without spin–orbit coupling. The plasma frequency is Drude's, unscreened. All electrons are taken to have one mean free path λ, which isn't calculated. Correlations that make electrons heavier are left out.", "These are the figures of the magnetic order that is given, and can change much with that order."], "caution": "The crystal's structure or ground state is in some doubt; see the notes after the results.", "values": {"plasma_frequency_eV": 1.63, "rms_fermi_velocity_1e5_m_per_s": 1.8, "resistivity_times_mean_free_path_1e-16_ohm_m2": 37.5, "lowest_plasma_frequency_eV": 1.21, "highest_plasma_frequency_eV": 1.8, "resistivity_times_mean_free_path_along_best_axis_1e-16_ohm_m2": 32.0, "resistivity_times_mean_free_path_along_worst_axis_1e-16_ohm_m2": 57.1, "spin_polarisation_of_current_percent": 10}, "structure": {"cell": {"a": 8.259, "c": 14.787}, "sites": [["La", "4c", 0, 0, 0], ["La", "16l", 0.1737, 0.6737, 0.1461], ["In", "4a", 0, 0, 0.25], ["Ga", "8h", 0.3844, 0.8844, 0]], "relaxed_in": "r²SCAN", "starting_structure": "a calculated one from the Alexandria database"}, "ground_state": {"method": "r²SCAN", "program": "dft", "energy_above_hull_meV_per_atom": 7, "magnetic_order": "ferromagnetic", "kind_of_order_is_decided_in_this_method": false}, "notes_on_the_results": {"notes": ["The plasma frequency is 1.80 eV in the ab plane and 1.21 along c, with a root mean square of 1.63.", "The resistivity times λ is 32.0 × 10⁻¹⁶ Ω m² in the ab plane and 57.1 along c, with a harmonic mean of 37.5.", "The mean plasma frequency is 1.21 eV for the majority spin and 1.10 eV for the minority spin, which add in squares. In these sums the two spins have 0.38 and 0.61 states per eV and atom, with root-mean-square velocities of 2.16 and 1.54 × 10⁵ m/s. With one relaxation time, the current's spin polarisation is 10%, in favour of the majority spin.", "The remaining notes are on the crystal's structure and ground state.", "DFT often gives a metal weak moments that the real one lacks, so this one's may not be real."]}, "run_times": {"this_property": ["r²SCAN single point with band energies, 10 runs (16 atoms, 200 k-points, spin-polarised): from 51 s (bands at 22 k-points) to 3.8 min (bands at 320 k-points) on 16 vCPUs (AMD EPYC), summing to 23 min.", "BoltzTraP2, band interpolation and Boltzmann transport, 5 runs (16 atoms, 26 bands): from 5 s (22 irreducible k-points) to 9 s (728 irreducible k-points) on 4 vCPUs (AMD EPYC), summing to 30 s.", "Together these used 6.3 vCPU-hours."]}}